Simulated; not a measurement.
{"formula": "CuAlSeS", "space_group": "I2_12_12_1", "property": "point defect", "of": {"defect": "Se vacancy"}, "method": {"name": "r²SCAN supercell at one k-point, searched from several starting structures in PBEsol, corrected for its size, and set against HSE06's band edges", "program": "VASP 6.6.1, with our DFT code for the band edges and the permittivity, and pydefect 0.10.1 for the correction", "known_error": "Seven anion vacancies' levels were 0.6 eV from measured ones on average; formation energies were 0.5 eV off for Schottky and Frenkel pairs, nearly all in halides, and a like calculation of neutral oxygen vacancies was 0.8 eV off."}, "notes": ["Charges from +2 to −2 were calculated, in a supercell of 48 atoms whose images lie 10.2 Å apart. There, at one mean-value k-point, away from Γ, VASP relaxed 13 defect structures with PBEsol, and then, with r²SCAN, the best at each charge that the defect held. A relaxation stops, often at its first step in the second functional, once it is predicted to gain under 4 meV more in the first or 8 meV in the second, and that gain is counted. One that runs out of steps may have up to 50 meV left. The size correction (after Kumagai and Oba) uses a static permittivity of 8.3 to 8.6 by axis.", "The remaining notes are on the crystal's structure and ground state.", "r²SCAN puts Cu's and Ag's filled d levels too high, so such a compound's gap is typically 0.6 to 1.1 eV too narrow, and can close."], "caution": "Some of these results are doubtful; see the notes after them.", "values": {"host_band_gap_eV": 2.62, "stable_charges": [2, 0, -1, -2], "transition_levels": [{"charges": "+2/0", "above_valence_band_eV": 0.56, "below_conduction_band_eV": 2.06}, {"charges": "0/-1", "above_valence_band_eV": 1.86, "below_conduction_band_eV": 0.77}, {"charges": "-1/-2", "above_valence_band_eV": 2.52, "below_conduction_band_eV": 0.1}], "formation_energy_with_fermi_level_at_valence_band_top_eV": {"+2": 1.2, "+1": 2.69, "0": 2.32, "-1": 4.17, "-2": 6.7}, "formation_energy_with_fermi_level_in_mid_gap_eV": 2.32, "growth_for_these_energies": {"favours_the_defect": "most", "chemical_potentials_from_elements_at_0_K_eV": {"Se": -0.99}, "in_equilibrium_with": ["the phases into which the crystal would decompose, in its place", "elemental Cu", "solid CuAlSe₂ from the Materials Project", "solid CuAl₅Se₈ (structure by analogy)"]}, "opposite_growth": {"chemical_potentials_from_elements_at_0_K_eV": {"Se": 0.0}, "in_equilibrium_with": ["the phases into which the crystal would decompose, in its place", "elemental Se"], "adds_to_formation_energy_eV": 0.99}, "unpaired_electrons": {"+2": 0, "0": 0, "-1": 1, "-2": 0}, "capture_of_a_carrier": {"charge_before": -1, "captures": "hole", "zero_phonon_line_eV": 1.86, "relaxation_energy_eV": 0.29, "mean_phonon_energy_meV": 28, "huang_rhys_factor": 10.5, "classical_barrier_to_nonradiative_capture_eV": 2.1, "emission_peak_if_radiative_eV": 1.57, "emission_width_at_300_K_eV": 0.3}}, "structure": {"cell": {"a": 5.447, "b": 5.436, "c": 10.765}, "sites": [["Cu", "4c", 0, 0.25, 0.1395], ["Al", "4c", 0, 0.25, 0.6297], ["Se", "4b", 0.25, 0.4978, 0], ["S", "4a", 0.2614, 0, 0.25]], "relaxed_in": "r²SCAN", "starting_structure": "a calculated one from the Materials Project"}, "ground_state": {"method": "r²SCAN", "program": "our DFT code", "energy_above_hull_meV_per_atom": 9, "magnetic_order": "none"}, "notes_on_the_results": {"notes": ["Aligned by the mean electrostatic potential, HSE06's valence-band top lies 0.76 eV below r²SCAN's, and its conduction-band bottom 0.04 eV above r²SCAN's, whose gap is 1.83 eV with the supercell's settings. Unless it is said below, a deep level stays put while those edges move, so its depth changes by that edge's shift.", "The level (+2/0) takes more than one electron at once (negative U), and there the charge +1 lies 0.93 eV higher.", "At a charge of +2, one Al atom nearby moves 1.0 Å away from the site, and then has 2 S at 2.22 Å and 1 Se at 2.32 Å, while one other Al atom moves 0.9 Å away from the site. At a charge of 0, one Cu atom nearby moves 1.0 Å towards the site, and then has 1 Cu at 2.50 Å, 2 S at 2.54 to 2.65 Å, 1 Se at 2.68 Å and 2 Al at 2.74 to 2.87 Å, while one other Cu atom moves 0.9 Å towards the site. At a charge of −1, with one unpaired electron and 60% of the atoms' spin on two Cu and two Al, one Cu atom nearby moves 1.2 Å towards the site, and then has 2 Al at 2.49 to 2.78 Å, 1 Cu at 2.51 Å, 2 S at 2.63 to 2.88 Å and 1 Se at 2.85 Å, while one other Cu atom moves 0.9 Å towards the site. At a charge of −2, its 2 nearest Al (at first 2.38 Å away) move about 0.4 Å inwards, and its 2 nearest Cu (at first 2.43 Å away) move about 0.7 Å inwards.", "These energies put the crystal 9 meV per atom above its competing phases of other formulas, which is within the functional's error, so it is taken as level with them, which narrows the chemical potentials' range or fixes them.", "At a charge of −1 the defect can capture a hole from the valence-band top, which frees 1.86 eV. The atoms then move, by 4.2 amu^½ Å in mass-weighted distance, and give 0.29 eV to phonons, so the emission peaks at 1.57 eV. Of that relaxation, 0.06 eV is the correction for the cell's size, mostly for the ions' polarisation beyond it. The motion and its forces are only those within the cell. By the forces that set off that motion, the phonons' mean energy is 28 meV, and so the Huang–Rhys factor is 10. That makes the band 0.21 eV wide at half its height in the cold, and 0.30 eV at 300 K. The two states' parabolas cross 2.1 eV up, which is the classical barrier to capture without light. Any error in HSE06's gap passes into these energies. Stiff modes rule the phonons' mean energy, so the Huang–Rhys factor is a lower bound. In our tests in GaN, this method's emission peaks were 0.15 to 0.9 eV too low.", "That near the conduction-band bottom, and at so high a charge, (−1/−2) may not lie in the gap at all, given the error of the correction for the cell's size.", "The level (+2/0) lies inside r²SCAN's own valence band, and would leave the gap if it moved with that edge to HSE06's. Only the nearest neighbours are listed, so longer bonds may be left out. HSE06 often makes so wide a gap too narrow, by a few tenths of an eV or, in the widest, by over 2 eV, so levels may lie further from one edge or both than is given, and one just inside the true gap may be missed. The edges' error also passes into the formation energies of charged states, and of those with a shallow or localised carrier."]}, "run_times": {"this_property": ["Our DFT code, r²SCAN single point (8 atoms, 72 k-points): 6 s on 4 vCPUs (AMD EPYC 9R45).", "Our DFT code, HSE06 single point with band energies (8 atoms, 75 k-points, bands at 3 k-points): 55 s on 16 vCPUs (AMD EPYC).", "Our DFT code, r²SCAN single point with band energies (8 atoms, 128 k-points, bands at 4 k-points): 11 s on 4 vCPUs (AMD EPYC).", "Our DFT code, r²SCAN DFPT Γ-point phonons, permittivity and Born charges with their ground state (8 atoms, 96 k-points, further k-points of its own for the field's response): 32 s on 16 vCPUs (AMD EPYC).", "pydefect, finite-size charge corrections, 15 runs: 2 to 3 s each on 4 vCPUs (AMD EPYC), summing to 43 s.", "Its runs, timed or not, include those on the perfect crystal, and any on an element, but not those behind its hull of competing phases."]}}